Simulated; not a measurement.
{"formula": "CaCo2ZnGe2", "space_group": "P-3m1", "property": "Bader charges", "method": {"name": "r²SCAN, with Bader's analysis of the density", "program": "our DFT code", "known_error": "In our tests on over 100 crystals, our DFT code's and VASP's mean charges of an element differed by 0.01 e in the median, and by about 0.3 e at most, in perchlorates, where our DFT code's match a calculation with all the electrons."}, "notes": ["A Bader charge is not an oxidation state: in a salt it's usually smaller, and in an alloy it also counts how the atoms share the space.", "Our own script averages the atoms' charges, and gives any maximum of the density on a bond between two like atoms of a non-metal or metalloid to those atoms.", "Electrons between the atoms, as in an electride, count as an atom's unless the density has a maximum there.", "The remaining notes are on the crystal's structure and ground state.", "r²SCAN puts the magnetic metals Cr, Fe and Co too low in energy beside many of their compounds, so one that has been made can seem unstable, most of all where that element is among its competing phases.", "r²SCAN can give a metal moments that are too large, or that the real one lacks, and can choose the wrong order."], "values": {"mean_charges_e": {"Ca": 1.4, "Co": -0.3, "Zn": 0.33, "Ge": -0.56}, "mean_basin_volumes_Å3": {"Ca": 14.0, "Co": 14.2, "Zn": 11.4, "Ge": 21.4}}, "structure": {"cell": {"a": 4.02, "c": 6.908}, "sites": [["Ca", "1a", 0, 0, 0], ["Co", "2d", "1/3", "2/3", 0.369], ["Zn", "1b", 0, 0, 0.5], ["Ge", "2d", "1/3", "2/3", 0.7157]], "relaxed_in": "r²SCAN", "starting_structure": "a calculated one from the Alexandria database"}, "ground_state": {"method": "r²SCAN", "program": "our DFT code", "energy_above_hull_meV_per_atom": 49, "magnetic_order": "ferromagnetic"}, "run_times": {"this_property": ["Our DFT code, r²SCAN single point with Bader charges (6 atoms, 1,152 k-points, spin-polarised): 2.2 min on 4 vCPUs (Intel Xeon)."]}}